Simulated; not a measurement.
{"formula": "CdBeS2", "space_group": "P-4m2", "property": "Seebeck coefficient against doping and temperature", "of": {"carriers": "holes"}, "method": {"name": "Boltzmann equation at a constant relaxation time, on HSE06's bands with spin–orbit coupling, as our own script fitted them to its levels and r²SCAN's", "program": "The DFT code and BoltzTraP2 26.3.1", "known_error": "In our only tests with gaps over 1 eV in r²SCAN, on three oxides and TiCoSb, whose gaps reach 2.2 eV, it fell short of all 14 measured coefficients, typically by a third."}, "notes": ["BoltzTraP2 interpolated the bands from 182 k-points that symmetry leaves distinct, and misses further points near the edges by about 1 meV.", "Each mass is that of one parabolic band with as many holes and the same conductivity or Seebeck coefficient.", "The values without an axis are for grains of all orientations side by side.", "While one sign of carrier conducts, the coefficient depends on how the relaxation time changes with energy, and not on its length. The second set of values has scattering in proportion to the density of states, which in doped crystals missed measurements by more, nearly always falling short, and sometimes had the wrong sign.", "Doping only moves the Fermi level in the static crystal's bands, which is crude at 10²¹ per cm³. Phonon drag and polarons are left out, and whether the crystal can be so doped or so heated isn't calculated.", "The remaining notes are on the crystal's structure and ground state.", "The gap in r²SCAN is typically 20 to 30% too narrow, by our tests."], "caution": "Some of these results are doubtful; see the notes after them.", "structure": {"cell": {"a": 3.709, "c": 5.618}, "sites": [["Cd", "1a", 0, 0, 0], ["Be", "1c", 0.5, 0.5, 0.5], ["S", "2g", 0, 0.5, 0.3013]], "relaxed_in": "r²SCAN", "starting_structure": "a calculated one from the Open Quantum Materials Database"}, "values": {"net_doping_per_cm3": [1e+18, 1e+19, 1e+20, 1e+21], "seebeck_coefficient_microvolt_per_K": {"300 K": [534, 340, 167, 49], "600 K": [641, 444, 252, 99], "900 K": [705, 508, 313, 146]}, "seebeck_coefficient_with_scattering_by_density_of_states_microvolt_per_K": {"300 K": [422, 237, 105, 16], "600 K": [556, 360, 180, 40], "900 K": [622, 424, 233, 69]}, "seebeck_coefficient_by_axis_microvolt_per_K": {"a": {"300 K": [535, 342, 170, 50], "600 K": [645, 448, 256, 104], "900 K": [712, 514, 319, 153]}, "c": {"300 K": [532, 337, 160, 45], "600 K": [632, 435, 243, 89], "900 K": [691, 493, 298, 127]}}, "conductivity_over_relaxation_time_1e18_per_ohm_m_s": {"300 K": [0.035, 0.34, 3.4, 28], "600 K": [0.032, 0.32, 3.1, 26], "900 K": [0.028, 0.28, 2.8, 24]}, "conductivity_over_relaxation_time_by_axis_1e18_per_ohm_m_s": {"a": {"300 K": [0.035, 0.35, 3.4, 30], "600 K": [0.033, 0.33, 3.2, 28], "900 K": [0.03, 0.3, 2.9, 26]}, "c": {"300 K": [0.034, 0.34, 3.3, 25], "600 K": [0.03, 0.3, 2.9, 23], "900 K": [0.025, 0.25, 2.5, 20]}}, "fermi_level_below_the_valence_band_top_eV": {"300 K": [-0.08, -0.02, 0.06, 0.23], "600 K": [-0.24, -0.12, 0.01, 0.21], "900 K": [-0.42, -0.24, -0.06, 0.18]}, "conductivity_mass_in_electron_masses": {"300 K": [0.81, 0.82, 0.84, 1.0], "600 K": [0.89, 0.89, 0.91, 1.1], "900 K": [1.0, 1.0, 1.0, 1.2]}, "seebeck_mass_in_electron_masses": {"300 K": [1.4, 1.4, 1.5, 1.6], "600 K": [1.6, 1.6, 1.6, 1.8], "900 K": [1.7, 1.7, 1.7, 2.0]}, "highest_power_factor_over_relaxation_time_1e10_W_per_m_K2_s": {"300 K": 9.9, "600 K": 27, "900 K": 51}, "doping_at_that_power_factor_per_cm3": {"300 K": 2e+20, "600 K": 5e+20, "900 K": 1e+21}, "seebeck_coefficient_at_that_power_factor_microvolt_per_K": {"300 K": 127, "600 K": 136, "900 K": 146}, "gap_of_these_bands_eV": 3.2}, "ground_state": {"method": "r²SCAN", "program": "dft", "energy_above_hull_meV_per_atom": 95, "magnetic_order": "none"}, "notes_on_the_results": {"notes": ["The bands are r²SCAN's, corrected by a fit to HSE06's own levels at 63 k-points. Near the edges the fit misses a point that is left out of it by about 2 meV, on average.", "The bands have a gap of 3.20 eV, against a gap of 2.66 eV in r²SCAN with spin–orbit coupling.", "Within 0.3 eV of their top, the valence bands have maxima at Γ (one valley) and at Γ (one valley, 0.05 eV lower).", "The highest power factor is sought among the dopings of 10¹⁷ to 10²¹ per cm³ that give the coefficient the carriers' own sign, and leave the Fermi level within 0.5 eV of the gap. At 900 K it is still rising at one of those limits."]}, "run_times": {"this_property": ["r²SCAN+SOC single point with band energies, 4 runs (4 atoms, 108 k-points): from 13 s (bands at 15 k-points) to 27 s (bands at 97 k-points) on 4 vCPUs (Intel Xeon), summing to 74 s.", "Gaussian-process model of a hybrid's correction to the bands, 3 runs: 1 s each on 4 vCPUs (AMD EPYC), summing to 3 s.", "HSE06+SOC single point with band energies, 2 runs (4 atoms, 64 k-points, light settings): 44 s (bands at 28 k-points) and 61 s (bands at 20 k-points) on 16 vCPUs (Intel Xeon).", "BoltzTraP2, band interpolation and Boltzmann transport (4 atoms, 10 bands, 182 irreducible k-points): 7 s on 4 vCPUs (AMD EPYC).", "BoltzTraP2, band interpolation and search for valleys (4 atoms, 10 bands, 182 irreducible k-points): 5 s on 4 vCPUs (AMD EPYC).", "Together these used 34 vCPU-minutes."]}}